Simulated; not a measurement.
{"formula": "Ba6Ag5In", "space_group": "Immm", "property": "Bader charges", "method": {"name": "r²SCAN, with Bader's analysis of the density", "program": "our DFT code", "known_error": "In our tests on over 100 crystals, our DFT code's and VASP's mean charges of an element differed by 0.01 e in the median, and by about 0.3 e at most, in perchlorates, where our DFT code's match a calculation with all the electrons."}, "notes": ["A Bader charge is not an oxidation state: in a salt it's usually smaller, and in an alloy it also counts how the atoms share the space.", "Our own script averages the atoms' charges, and gives any maximum of the density on a bond between two like atoms of a non-metal or metalloid to those atoms.", "Electrons between the atoms, as in an electride, count as an atom's unless the density has a maximum there."], "values": {"mean_charges_e": {"Ba": 1.13, "Ag": -1.1, "In": -1.3}, "mean_basin_volumes_Å3": {"Ba": 30.5, "Ag": 38.4, "In": 43.7}}, "structure": {"cell": {"a": 5.794, "b": 8.29, "c": 17.437}, "sites": [["Ba", "4g", 0, 0.2436, 0], ["Ba", "8l", 0, 0.2509, 0.332], ["Ag", "2b", 0, 0.5, 0.5], ["Ag", "4i", 0, 0, 0.1672], ["Ag", "4j", 0.5, 0, 0.34], ["In", "2c", 0.5, 0.5, 0]], "relaxed_in": "r²SCAN", "starting_structure": "a calculated one from the Alexandria database"}, "ground_state": {"method": "r²SCAN", "program": "our DFT code", "energy_above_hull_meV_per_atom": 43, "magnetic_order": "none"}, "run_times": {"this_property": ["Our DFT code, r²SCAN single point with Bader charges (12 atoms, 192 k-points): 70 s on 4 vCPUs (Intel Xeon)."]}}